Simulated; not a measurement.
{"formula": "KScNpCl6", "space_group": "C2/c", "property": "electric field gradients and quadrupole couplings", "method": {"name": "r²SCAN+U (U = 1 eV on Np)", "program": "dft", "known_error": "In our tests on 74 crystals, none a known magnet or with a U, 83 quadrupole couplings lay typically 10% from the measured ones, but small ones can be far off, and in four salts with nearly degenerate d orbitals Fe's Mössbauer splittings were mostly 1.6 to 3 times too large."}, "notes": ["The gradients are for atoms at rest. Vzz is the tensor's principal value of largest size. A coupling is the size of eQVzz/h, for the isotope's tabulated quadrupole moment Q (Stone, IAEA, INDC(NDS)-0833, 2021). A site's number counts its element's sites in the structure's order.", "Spin–orbit coupling is left out, which can move the gradients at and beside Np. In our tests it moved some heavy elements' by next to nothing, and Bi's in Bi₂Se₃ by over half.", "The gradients are those of the magnetic state, whose order, uneven filling of the orbitals or slight distortion can give a site a gradient or an asymmetry that the structure's symmetry forbids. Where it makes a site's atoms differ, the largest is given. An NQR line leaves out the hyperfine field of that order, which would split it.", "The remaining notes are on the crystal's structure and ground state.", "The ground state's moments on neptunium are the spins alone, without the orbital moments that spin–orbit coupling brings. The real moments on neptunium, and their order, may be quite different, or they may vanish.", "r²SCAN+U can choose the wrong magnetic order, or give one to a crystal that really has none."], "caution": "The crystal's structure or ground state is in some doubt; see the notes after the results.", "structure": {"cell": {"a": 7.019, "b": 11.507, "c": 13.951, "beta": 91.16}, "sites": [["K", "4a", 0, 0, 0], ["Sc", "4e", 0, 0.3437, 0.25], ["Np", "4e", 0, 0.6547, 0.25], ["Cl", "8f", 0.1447, 0.4872, 0.1316], ["Cl", "8f", 0.1629, 0.1822, 0.1459], ["Cl", "8f", 0.1993, 0.1748, 0.6442]], "relaxed_in": "r²SCAN+U (U = 1 eV on Np)", "starting_structure": "a calculated one from the Alexandria database"}, "values": {"sites": {"K": {"Vzz_1e21_V_per_m2": -0.67, "asymmetry": 0.63, "isotope": "39K", "quadrupole_coupling_size_MHz": 0.978, "highest_NQR_line_MHz": 0.52}, "Sc": {"Vzz_1e21_V_per_m2": 3.52, "asymmetry": 0.05, "isotope": "45Sc", "quadrupole_coupling_size_MHz": 18.7, "highest_NQR_line_MHz": 4.01}, "Np": {"Vzz_1e21_V_per_m2": null}, "Cl1": {"Vzz_1e21_V_per_m2": -3.31, "asymmetry": 0.8, "Vzz_axis": "at 88° to its shortest bond (to Sc)", "isotope": "35Cl", "quadrupole_coupling_size_MHz": 6.53, "highest_NQR_line_MHz": 3.6}, "Cl2": {"Vzz_1e21_V_per_m2": -4.69, "asymmetry": 0.34, "Vzz_axis": "at 90° to its shortest bond (to Sc)", "isotope": "35Cl", "quadrupole_coupling_size_MHz": 9.27, "highest_NQR_line_MHz": 4.72}, "Cl3": {"Vzz_1e21_V_per_m2": -4.38, "asymmetry": 0.5, "Vzz_axis": "at 90° to its shortest bond (to Sc)", "isotope": "35Cl", "quadrupole_coupling_size_MHz": 8.66, "highest_NQR_line_MHz": 4.51}}}, "ground_state": {"method": "r²SCAN+U", "program": "dft", "energy_above_hull_meV_per_atom": 51, "magnetic_order": "ferromagnetic", "kind_of_order_is_decided_in_this_method": false}, "notes_on_the_results": {"notes": ["In 10²¹ V/m², Vzz comes out as −13.6 (asymmetry 0.65) at Np. That isn't given as a value, since the f shell may be partly filled, and this calculation can't be relied on for which of its orbitals are filled.", "By Löwdin's projections, Cl1's p orbital along the axis of Vzz holds 1.88 electrons, and the two across it 1.80 each on average; Cl2's p orbital along the axis of Vzz holds 1.90 electrons, and the two across it 1.81 each on average; Cl3's p orbital along the axis of Vzz holds 1.90 electrons, and the two across it 1.82 each on average. These counts move charge from anions to cations, so they compare only between sites with like neighbours, and to about 0.03 electron. In our tests an imbalance of under 0.2 electron followed the gradient poorly.", "The remaining notes are on the crystal's structure and ground state.", "The crystal's relaxation began in space group P-31c with 18 atoms in the primitive cell, and didn't keep that symmetry.", "The magnetic order is undecided, since the lowest states are too close to rank with confidence.", "The electrons with a U may settle in several states, and this is the lowest that a search found in this cell. An order of f orbitals can distort a crystal far more here than it really does.", "The crystal has moments on Sc, which has no U, and in our tests on such compounds the gap in r²SCAN+U was typically a third of HSE06's."]}, "run_times": {"this_property": ["r²SCAN+U single point with electric field gradients (18 atoms, 64 k-points, spin-polarised): 49 s on 16 vCPUs (Intel Xeon).", "r²SCAN+U single point (18 atoms, 64 k-points, spin-polarised): 75 s on 16 vCPUs (Intel Xeon).", "Together these used 33 vCPU-minutes."]}}